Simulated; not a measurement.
{"formula": "Tl2Nb6VCl18", "space_group": "R-3", "property": "surface energy and band edges", "of": {"face": "(0 0 0 1)", "terminations": ["V, with TlCl6 at 1.44 Å beneath it as cut", "TlCl6, with 3 Nb at 1.60 Å beneath it as cut"]}, "method": {"name": "r²SCAN+U (U = 1 eV on V) on a slab", "program": "dft"}, "notes": ["The cut breaks 8.2 Tl–Cl (3.44 Å) and 4.1 V–Cl (2.56 Å) bonds per nm², for the two new faces together.", "The slab's two sides differ, so its energy and stress are their means, and any pair of numbers is in the order of the terminations.", "With a U, the d or f electrons at a face may have several states, and no other was sought.", "The slab is bare and stoichiometric. A learned potential (PET-OMat) chose its cut.", "The values leave out spin–orbit coupling.", "The remaining notes are on the crystal's structure and ground state.", "In our tests on five chlorides and bromides, the gap in r²SCAN with a U was up to 1.5 eV too narrow.", "r²SCAN+U can choose the wrong magnetic order, or give one to a crystal that really has none."], "caution": "Some of these results are doubtful; see the notes after them.", "structure": {"cell": {"a": 9.202, "c": 25.345}, "sites": [["Tl", "6c", 0, 0, 0.278], ["Nb", "18f", 0.0439, 0.2016, 0.547], ["V", "3a", 0, 0, 0], ["Cl", "18f", 0.029, 0.2409, 0.9419], ["Cl", "18f", 0.0482, 0.2442, 0.1675], ["Cl", "18f", 0.0508, 0.2364, 0.389]], "relaxed_in": "r²SCAN+U (U = 1 eV on V)", "starting_structure": "a measured one from the Crystallography Open Database", "slab": {"atoms": 81, "thickness_A": 25.3, "surface_cell": {"a": 9.2, "b": 9.2, "gamma": 120.0}}}, "values": {"mean_surface_energy_J_per_m2": null, "ionisation_energy_eV": null, "electron_affinity_eV": null}, "ground_state": {"method": "r²SCAN+U", "program": "dft", "energy_above_hull_meV_per_atom": 2, "magnetic_order": "ferromagnetic", "kind_of_order_is_decided_in_this_method": false}, "notes_on_the_results": {"notes": ["As cut, the slab has an electric field inside, from a polar cut or from charge that passes between its sides, and it wasn't relaxed. Another termination of this face needn't have one. Such a field tilts a slab's levels, and makes its energy depend on its thickness. So its figures are unreliable, and none is given as a value.", "The remaining notes are on the crystal's structure and ground state.", "The magnetic order is undecided, since the lowest states are too close to rank with confidence. The spins lie 9.2 Å or more apart and hardly couple, so they would be paramagnetic at all but the lowest temperatures."], "on_the_method": {"known_error": "None applies, since it gives no value."}}, "run_times": {"this_property": ["The learned potential PET-OMat, first guess at the structure, which DFT may not use (27 atoms): 18 s on 4 vCPUs (AMD EPYC).", "The learned potential PET-OMat, screening and relaxations of candidate slabs, 5 runs: from 66 s (at most 96 atoms, 1 face) to 6.5 min (at most 96 atoms, 9 faces) on 16 vCPUs, summing to 17 min.", "r²SCAN+U relaxation in a fixed cell, 6 runs (spin-polarised, cell with vacuum): from 83 s (54 atoms, 9 k-points, 5 steps) to 5.5 min (135 atoms, 6 k-points, 5 steps) on 16 vCPUs (AMD EPYC), summing to 23 min.", "r²SCAN+U single point, 19 runs (spin-polarised): from 16 s (27 atoms, 4×4×4 k-mesh) to 7.8 min (81 atoms, 36 k-points, cell with vacuum) on 16 vCPUs (AMD EPYC), summing to 46 min.", "r²SCAN+U single point with band energies, 4 runs (spin-polarised): from 14 s (27 atoms, 50 k-points, bands at 1 k-point) to 8.0 min (135 atoms, 9 k-points, bands at 14 k-points, cell with vacuum) on 16 vCPUs (AMD EPYC), summing to 17 min.", "r²SCAN+U single point with band energies (27 atoms, 16 k-points, bands at 1 k-point, spin-polarised): 20 s on 4 vCPUs (AMD EPYC).", "HSE06 single point with band energies (27 atoms, 16 k-points, bands at 1 k-point, spin-polarised): 65 s on 16 vCPUs (AMD EPYC).", "PBEsol+U single point (27 atoms, 9 k-points, spin-polarised): 25 s on 4 vCPUs (AMD EPYC).", "HSE06 single point (27 atoms, 16 k-points, spin-polarised): 5.3 min on 16 vCPUs (AMD EPYC).", "HSE06 single point, 3 runs (4 k-points, spin-polarised, cell with vacuum): from 3.9 min (54 atoms) to 16 min (81 atoms) on 16 vCPUs (AMD EPYC), summing to 24 min.", "Together these used 36 vCPU-hours.", "These runs were for 5 cuts of its faces together."]}}